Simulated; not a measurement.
{"formula": "HfNb2Al2", "space_group": "P4/mbm", "property": "electric field gradients and quadrupole couplings", "method": {"name": "r²SCAN", "program": "dft", "known_error": "In our tests on 74 crystals, 83 quadrupole couplings of various elements lay typically 10% from the measured ones, and within 25% four times in five, though small ones can be far off."}, "notes": ["The gradients are for atoms at rest. Vzz is the tensor's principal value of largest size. A coupling is the size of eQVzz/h, for the isotope's tabulated quadrupole moment Q (Stone, IAEA, INDC(NDS)-0833, 2021).", "Spin–orbit coupling is left out, which can move the gradients at and beside Hf. In our tests it moved some heavy elements' by next to nothing, and Bi's in Bi₂Se₃ by over half."], "caution": "Some of these results are doubtful; see the notes after them.", "structure": {"cell": {"a": 7.196, "c": 3.444}, "sites": [["Hf", "2a", 0, 0, 0], ["Nb", "4h", 0.1739, 0.6739, 0.5], ["Al", "4g", 0.3766, 0.8766, 0]], "relaxed_in": "r²SCAN", "starting_structure": "a calculated one from the Alexandria database"}, "values": {"sites": {"Hf": {"Vzz_1e21_V_per_m2": 3.8, "asymmetry": 0.0, "isotope": "177Hf", "quadrupole_coupling_size_MHz": 310, "highest_NQR_line_MHz": 66.4}, "Nb": {"Vzz_1e21_V_per_m2": -6.75, "asymmetry": 0.25, "isotope": "93Nb", "quadrupole_coupling_size_MHz": 52.2, "highest_NQR_line_MHz": 8.66}, "Al": {"Vzz_1e21_V_per_m2": 0.82, "asymmetry": 0.14, "Vzz_axis": "along c", "isotope": "27Al", "quadrupole_coupling_size_MHz": 2.91, "highest_NQR_line_MHz": 0.871}}}, "ground_state": {"method": "r²SCAN", "program": "dft", "energy_above_hull_meV_per_atom": 50, "magnetic_order": "none"}, "notes_on_the_results": {"notes": ["By Löwdin's projections, Al's p orbital along the axis of Vzz holds 0.78 electrons, and the two across it 0.81 each on average. These counts move charge from anions to cations, so they compare only between sites with like neighbours, and to about 0.03 electron. In our tests an imbalance of under 0.2 electron followed the gradient poorly.", "At Hf and Nb, a coarser mesh of k-points may change the gradient by up to a quarter, or by 0.04 × 10²¹ V/m² where it is small."]}, "run_times": {"this_property": ["r²SCAN single point with electric field gradients (10 atoms, 2,176 k-points): 15 s on 16 vCPUs (AMD EPYC).", "r²SCAN single point with electric field gradients (10 atoms, 1,078 k-points): 22 s on 4 vCPUs (AMD EPYC).", "r²SCAN single point (10 atoms, 504 k-points): 27 s on 4 vCPUs (Intel Xeon).", "Together these used 7.3 vCPU-minutes."]}}